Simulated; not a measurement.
{"series": "A surface atom takes its neighbour's end group and leaves with two (the surface: Si₀.₅Ge₀.₅(100)-(2×1), with one X on each dimer atom; the site: atom 55, (*GeX)(*Si)₂SiX; the atom's end groups: X; the atom's bonds to the solid: 3; the group that moves: X)", "what_changes": "the halogen X", "about": "These values are gathered from the members' own records, and the series may have further members that aren't given here. A pair of members is compared in the methods that have both. The methods disagree on it if two put it in opposite orders, each by more than any stated margin, and it's otherwise too close to tell if one is within that margin. Signs are counted likewise. A percentage is null where the mean size is within the margin. Agreement between methods doesn't show that they're right.", "quantities": [{"quantity": "the reaction energy, in eV", "methods_and_checks": ["Plane-wave PAW DFT on slabs in VASP 6.6.1, with no zero-point terms. A learned potential proposed the structures, r²SCAN+rVV10 converged them, and any other method is a single point on those. Against seven measured activation energies of eliminations from silanes, halodisilanes and germanes in the gas, r²SCAN+rVV10 with zero-point terms was off by 0.18 eV on average (8%), and missed our mark on the changes between like reactions (0.28 eV off, or about 100% of their mean size). On those molecules ωB97M-V (7%) and CCSD(T) (5%) met our marks. Taking SiF₂, SiCl₂, GeCl₂ or GeBr₂ out of a whole dimer on a perfect (100) terrace needed about twice the energy that their measured desorption temperatures imply (2.1 eV or 93% more, for an assumed prefactor of 10¹⁴ per second), which missed our mark, so a real face probably loses them by another route. These checks, and any counts of repeated searches, are from calculations in our DFT code, another code. The quickest 26 of 28 steps that were searched afresh in both codes had the same sort of outcome, though in one a search found only a part of the path. Their r²SCAN+rVV10 barriers and other energies differed by a mean 0.018 eV (under 2%), and by at most 0.05 eV but for two reaction energies (0.13 and 0.28 eV), whose searches probably found different products. The other 2 weren't compared. RPBE has no dispersion term, so can put a state that dispersion binds, as it does a large adsorbed molecule, far too high. The methods' agreement is therefore also counted without it."], "members": [{"member": "F", "note": "Its own record lists a doubt. It's to the lowest product found.", "r²SCAN+rVV10": 3.4, "HSE06-D3(BJ)": 3.4, "rev-vdW-DF2": 2.58, "RPBE": 2.11}, {"member": "Cl", "note": "Its own record lists a doubt. It's to the lowest product found.", "r²SCAN+rVV10": 4.63, "HSE06-D3(BJ)": 4.79, "rev-vdW-DF2": 3.8, "RPBE": 2.89}], "agreement": {"margin": 0.03, "all methods but RPBE": {"on_each_member's_sign": {"agree": 2, "disagree": 0}, "on_each_pair's_order": {"agree": 1, "disagree": 0}}, "all methods": {"on_each_member's_sign": {"agree": 2, "disagree": 0}, "on_each_pair's_order": {"agree": 1, "disagree": 0}}, "HSE06-D3(BJ) against r²SCAN+rVV10": {"on_each_member's_sign": {"agree": 2, "disagree": 0}, "on_each_pair's_order": {"agree": 1, "disagree": 0}, "mean_difference": 0.08, "mean_absolute_difference_as_percent_of_the_mean_size": 2.0, "mean_absolute_difference_in_changes_between_members_as_percent_of_their_mean_size": 13.0}, "rev-vdW-DF2 against r²SCAN+rVV10": {"on_each_member's_sign": {"agree": 2, "disagree": 0}, "on_each_pair's_order": {"agree": 1, "disagree": 0}, "mean_difference": -0.825, "mean_absolute_difference_as_percent_of_the_mean_size": 20.5, "mean_absolute_difference_in_changes_between_members_as_percent_of_their_mean_size": 0.8}, "RPBE against r²SCAN+rVV10": {"on_each_member's_sign": {"agree": 2, "disagree": 0}, "on_each_pair's_order": {"agree": 1, "disagree": 0}, "mean_difference": -1.51, "mean_absolute_difference_as_percent_of_the_mean_size": 37.7, "mean_absolute_difference_in_changes_between_members_as_percent_of_their_mean_size": 36.6}}}]}